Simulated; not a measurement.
{"formula": "K2Li2US4", "space_group": "C2/m", "property": "electric field gradients and quadrupole couplings", "method": {"name": "r²SCAN", "program": "dft", "known_error": "In our tests on 74 crystals, none a known magnet or with a U, 83 quadrupole couplings lay typically 10% from the measured ones, but small ones can be far off, and in four salts with nearly degenerate d orbitals Fe's Mössbauer splittings were mostly 1.6 to 3 times too large."}, "notes": ["The gradients are for atoms at rest. Vzz is the tensor's principal value of largest size. A coupling is the size of eQVzz/h, for the isotope's tabulated quadrupole moment Q (Stone, IAEA, INDC(NDS)-0833, 2021). A site's number counts its element's sites in the structure's order.", "Spin–orbit coupling is left out, which can move the gradients at and beside U. In our tests it moved some heavy elements' by next to nothing, and Bi's in Bi₂Se₃ by over half.", "The gradients are those of the magnetic state, whose order, uneven filling of the orbitals or slight distortion can give a site a gradient or an asymmetry that the structure's symmetry forbids. Where it makes a site's atoms differ, the largest is given. An NQR line leaves out the hyperfine field of that order, which would split it.", "The remaining notes are on the crystal's structure and ground state.", "A partly filled 5f shell has several states in r²SCAN, and a calculation can end in one that is up to 0.1 eV per atom above the lowest, with another gap and another ranking of the magnetic orders.", "The ground state's moments on uranium are the spins alone, without the orbital moments that spin–orbit coupling brings. The real moments on uranium, and their order, may be quite different, or they may vanish.", "r²SCAN puts the filled 5f levels of uranium too high and the empty ones too low, so the real gap may be much wider than r²SCAN's.", "r²SCAN can choose the wrong magnetic order, or give one to a crystal that really has none."], "caution": "Some of these results are doubtful; see the notes after them.", "values": {"sites": {"K": {"Vzz_1e21_V_per_m2": -0.63, "asymmetry": 0.31, "isotope": "39K", "quadrupole_coupling_size_MHz": 0.922, "highest_NQR_line_MHz": 0.468}, "Li": {"Vzz_1e21_V_per_m2": -0.037, "asymmetry": 0.55, "Vzz_axis": "along b", "isotope": "7Li", "quadrupole_coupling_size_MHz": 0.036, "highest_NQR_line_MHz": 0.019}, "U": {"Vzz_1e21_V_per_m2": null}, "S1": {"Vzz_1e21_V_per_m2": 0.88, "asymmetry": 0.83, "isotope": "33S", "quadrupole_coupling_size_MHz": 1.48, "highest_NQR_line_MHz": 0.82}, "S2": {"Vzz_1e21_V_per_m2": 0.43, "asymmetry": 0.87, "isotope": "33S", "quadrupole_coupling_size_MHz": 0.719, "highest_NQR_line_MHz": 0.402}}}, "structure": {"cell": {"a": 14.751, "b": 4.098, "c": 7.465, "beta": 110.52}, "sites": [["K", "4i", 0.1377, 0, 0.5625], ["Li", "4i", 0.3173, 0, 0.0111], ["U", "2a", 0, 0, 0], ["S", "4i", 0.1955, 0, 0.1685], ["S", "4i", 0.4828, 0, 0.2314]], "relaxed_in": "r²SCAN", "starting_structure": "a calculated one from the Alexandria database"}, "ground_state": {"method": "r²SCAN", "program": "dft", "energy_above_hull_meV_per_atom": null, "magnetic_order": "ferromagnetic", "kind_of_order_is_decided_in_this_method": false}, "notes_on_the_results": {"notes": ["In 10²¹ V/m², Vzz comes out as +10.2 (asymmetry 0.58) at U. That isn't given as a value, since the f shell may be partly filled, and this calculation can't be relied on for which of its orbitals are filled.", "Where the asymmetry is near 1, Vzz's sign and axis say little.", "The remaining notes are on the crystal's structure and ground state.", "The magnetic order is undecided, since the lowest states are too close to rank with confidence.", "The gap can differ in other magnetic orders that lie close in energy.", "The f electrons can settle in several states here, and a plain start needn't reach the lowest. So after a first relaxation and search of the magnetic orders, the DFT code searched for it, on coarse settings and with no symmetry imposed. The r²SCAN structure and order were then found again, starting from that search's orbitals, which have less symmetry than the structure that is given, as the final ones may. A lower state may still exist, as in a larger cell. The crystal isn't compared with competing phases, since their orbitals weren't searched in that way. The ground state wasn't run with spin–orbit coupling."]}, "run_times": {"this_property": ["r²SCAN single point with electric field gradients (9 atoms, 200 k-points, spin-polarised): 4.1 min on 4 vCPUs (Intel Xeon)."]}}